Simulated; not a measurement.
{"formula": "WSi2", "space_group": "I4/mmm", "property": "relaxed structure and ground state", "method": {"name": "OFR2", "program": "VASP 6.6.1", "in_general": "The crystal is relaxed with density functional theory in VASP, a plane-wave PAW code, using OFR2, a meta-GGA functional that takes the density's Laplacian in place of the orbitals' kinetic energy, with spin. DFT starts from a learned potential's guess (PET-MAD or PET-OMat) where that lies near the starting structure, and from the starting structure too where the guess goes far. A few collinear magnetic orders are tried wherever a moment survives, and the relaxation keeps the starting symmetry unless such an order lowers it. All this is at 0 K, for perfectly ordered crystals, without zero-point energy, spin–orbit coupling, a Hubbard U or long-range dispersion forces. VASP gives the energies, forces and stresses, and our own optimiser moves the atoms and the cell, with the stress corrected for the finite cutoff. In our tests 14 of 17 magnets with up to four atoms gave a result, for 4 to 38 core-hours each, and most larger ones hadn't after three hours on 16 CPUs. Its stress missed its energy's slope by enough to move the volumes of elemental H, Mn and Fe by 4 to 5%, and its forces on Zr were noisy by up to 0.08 eV/Å. Two elements that it doesn't take here converged in it to energies that seem too low by over 0.1 eV per atom, and a compound could do the same.", "caveats": ["In our tests this functional took one or more elements, which it isn't run on, to energies that seem too low by over 0.1 eV per atom. A compound could do the same."]}, "values": {"volume_Å3_per_atom": 13.37, "density_g_per_cm3": 9.94, "formation_energy_eV_per_atom": -0.296, "band_gap_eV": 0.0, "magnetic_order": "none"}, "structure": {"cell": {"a": 3.207, "c": 7.798}, "sites": [["W", "2a", 0, 0, 0], ["Si", "4e", 0, 0, 0.335]], "relaxed_in": "OFR2", "starting_structure": "a measured one from the Crystallography Open Database", "before_relaxation": {"space_group": "I4/mmm", "cell": {"a": 3.214, "c": 7.83}, "sites": [["W", "2a", 0, 0, 0], ["Si", "4e", 0, 0, 0.3347]]}}, "measured": ["Measured at an unlisted temperature: a = 3.214 Å and c = 7.830 Å (Materials Research Society Symposia Proceedings 646 N4.3.1, 2001; COD 1532195). The relaxed volume is 0.8% smaller. In the measured cell, the relaxed fractional coordinates put every atom within 0.01 Å of its measured place."], "notes_on_the_results": {"notes": ["Relaxed WSi₂: space group I4/mmm, 3 atoms in the primitive cell, 13.37 Å³ per atom, 9.94 g/cm³", "Neighbours: W has 10 Si at 2.61 Å and 4 W at 3.21 Å. Si has 5 Si (1 at 2.57 and 4 at 2.63 Å) and 5 W at 2.61 Å.", "Formation energy: −0.296 eV per atom, from bcc W (space group Im-3m) and Si (space group Fd-3m).", "Magnetism: no moments. No lower state came from starting with parallel spins.", "Band gap (OFR2): none, so it is a metal. Its electrons could fill whole bands, but these overlap the next by at least 1.22 eV. The density of states at the Fermi level, averaged over about 0.1 eV, is 0.07 per eV per atom."]}, "run_times": {"this_calculation": ["VASP, OFR2 single point, 3 runs (3 atoms, light settings): from 24 s (576 k-points) to 49 s (128 k-points, spin-polarised) on 4 vCPUs, summing to 1.8 min.", "The learned potential PET-OMat, finite-difference Hessian to precondition DFT's relaxation, 2 runs (3 atoms): 8 to 12 s each on 4 vCPUs (AMD EPYC).", "VASP, OFR2 relaxation (3 atoms, 512 k-points, 4 steps): 81 s on 4 vCPUs (Intel Xeon).", "VASP, OFR2 relaxation (3 atoms, 3,087 k-points, 3 steps): 2.3 min on 16 vCPUs (AMD EPYC).", "VASP, OFR2 single point with band energies (3 atoms, 1,125 k-points, bands at 284 k-points): 73 s on 4 vCPUs (AMD EPYC).", "Together these used 55 vCPU-minutes."]}}